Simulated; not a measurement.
{"formula": "Co5Ni3", "space_group": "Cmmm", "property": "magnetic moments under pressure", "method": {"name": "r²SCAN, from cells of slightly less and more volume with the shape and atoms relaxed, at 0 K", "program": "dft", "known_error": "In our tests of r²SCAN on three strongly magnetic metals, the net moment's fall with pressure was within 12% of the measured one in two of them, but three times too small in YFe₂, and in 29 crystals whose d ln m/d ln V was 1 or more, another meta-GGA found no magnetic order in half, and typically differed by a factor of two in the rest."}, "notes": ["The remaining notes are on the crystal's structure and ground state.", "r²SCAN puts the magnetic metals Cr, Fe and Co too low in energy beside many of their compounds, so one that has been made can seem unstable, most of all where that element is among its competing phases.", "r²SCAN can give a metal moments that are too large, or that the real one lacks, and can choose the wrong order."], "structure": {"cell": {"a": 6.932, "b": 7.09, "c": 3.466}, "sites": [["Co", "2a", 0, 0, 0], ["Co", "4e", 0.25, 0.25, 0], ["Co", "4j", 0, 0.2476, 0.5], ["Ni", "2b", 0.5, 0, 0], ["Ni", "4h", 0.2541, 0, 0.5]], "relaxed_in": "r²SCAN", "starting_structure": "a calculated one from the Alexandria database"}, "values": {"log_moment_slope_with_log_volume": 0.41, "hydrostatic_bulk_modulus_GPa": 224}, "ground_state": {"method": "r²SCAN", "program": "dft", "energy_above_hull_meV_per_atom": 20, "magnetic_order": "ferromagnetic"}, "notes_on_the_results": {"notes": ["With 2% less and more volume (steps of 0.02 in ln V), and the shape and atoms relaxed, in the same magnetic order, the pressure changes by +4.69 and −4.27 GPa, which is a bulk modulus of 224 GPa. Each 1% of volume changes a by 0.34%, b by 0.34% and c by 0.31%.", "The integral of the spin density's size, which is 1.66 μB per atom, changes by −0.85% when squeezed and by +0.80% when stretched, so d ln m/d ln V is 0.41. The net moment changes by −0.071 and +0.065 μB per formula unit."]}, "run_times": {"this_property": ["r²SCAN relaxation in a fixed cell, 8 runs (8 atoms, 1,008 k-points, spin-polarised): from 16 s (1 step) to 53 s (3 steps) on 16 vCPUs (AMD EPYC), summing to 3.7 min."]}}